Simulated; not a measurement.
{"formula": "UCu5", "space_group": "F-43m", "property": "orbital make-up of the electronic states", "method": {"name": "r²SCAN, with Löwdin's projections of the states", "program": "our DFT code", "known_error": "In our tests on 61 crystals, our DFT code and VASP agreed within 0.05 eV on a centre and 1 point on a share nine times in ten, but another choice of orbitals often changes a share by 10 to 60% of itself, and typically moves a centre by 0.1 eV, or by 0.3 for an early metal's d and 0.7 for a metal's p."}, "notes": ["Our DFT code projects the states on free atoms' orbitals, made orthogonal by Löwdin's method, and our own script averages over energy, so counts and shares are approximate.", "A shell's centre is the mean energy of the middle 80% of its filled states, over all its element's atoms, and its marks are the means around their 10% and 90% points. Its count includes its share of the bonds, so a formally empty shell has one too.", "Energies are from the Fermi level, and states are counted down to −12 eV, or −17 for U 6d. A shell may have gaps between its marks, so its centre is a mean and needn't be a level. Weight in a distant band can pull a mark far out, and the centre too.", "In reality the 5f states of U are much changed by spin–orbit coupling and by correlation, which are left out, so their figures are only a rough guide.", "Densities of states are of both spins, and are converged to about 5%, except beside narrow peaks and in dips. Those at the Fermi level are averaged over about 0.1 eV, so beside a steep edge they take in its tail.", "The rest of the states lies in shells that aren't named, such as most elements' outer s, or in no orbital, as between the atoms. Most metals' empty p shells aren't projected on, so their neighbours' counts and shares take in part of that weight.", "The d shell of U is wide enough to take in part of the neighbours' states, so its weight in the filled states and at the Fermi level can be too high.", "The remaining notes are on the crystal's structure and ground state.", "A partly filled 5f shell has several states in r²SCAN, and a calculation can end in one that is up to 0.1 eV per atom above the lowest, with another gap and another ranking of the magnetic orders. In our tests, r²SCAN's volumes for metals with moments on uranium ran from 4% too small to 7% too large.", "DFT can miss strong correlation in the 5f bands of uranium, so the real states at the Fermi level may be quite different.", "r²SCAN can give a metal moments that are too large, or that the real one lacks, and can choose the wrong order."], "caution": "The crystal's structure or ground state is in some doubt; see the notes after the results.", "structure": {"cell": {"a": 7.017}, "sites": [["U", "4a", 0, 0, 0], ["Cu", "4c", 0.25, 0.25, 0.25], ["Cu", "16e", 0.6235, 0.6235, 0.6235]], "relaxed_in": "r²SCAN", "starting_structure": "a calculated one from the Materials Project"}, "values": {"filled_shells": {"U 6d": {"electrons_per_atom": 3.5, "centre_eV": -3.21, "lower_mark_eV": -5.7, "upper_mark_eV": -0.6}, "U 5f": {"electrons_per_atom": 3.0, "centre_eV": -0.73, "lower_mark_eV": -3.2, "upper_mark_eV": -0.1}, "Cu 3d": {"electrons_per_atom": 9.7, "centre_eV": -3.36, "lower_mark_eV": -4.6, "upper_mark_eV": -2.3}}, "states_at_the_fermi_level_per_eV_per_atom": 0.63, "mean_states_per_eV_per_atom_in_ranges_from_the_fermi_level": {"−1.5 to 0 eV": 0.6, "−0.3 to 0 eV": 0.63, "0 to 0.3 eV": 0.58, "0 to 1.5 eV": 0.75}, "shares_at_the_fermi_level_percent": {"U 5f": 51, "U 6d": 17, "Cu 3d": 13, "the rest": 19}, "states_at_the_fermi_level_per_eV_per_atom_of_its_element": {"U 6d": 0.65, "U 5f": 1.93, "Cu 3d": 0.097}}, "ground_state": {"method": "r²SCAN", "program": "our DFT code", "energy_above_hull_meV_per_atom": 22, "magnetic_order": "antiferromagnetic"}, "notes_on_the_results": {"notes": ["Within 1.5 eV of the Fermi level the density of states, per eV and atom and averaged over about 0.1 eV, is highest (2.03) at +1.05 eV. It stays above half of that from +0.93 to +1.23 eV. Within 1.5 eV of the Fermi level it is lowest (0.16) at +0.75 eV.", "The remaining notes are on the crystal's structure and ground state.", "The ground state's moments on uranium are the spins alone, without the orbital moments that spin–orbit coupling brings. The real moments on uranium, and their order, may be quite different, and in many such metals they vanish."]}, "run_times": {"this_property": ["Our DFT code, r²SCAN single point with density of states (24 atoms, 6×6×6 k-mesh, 11×11×11 k-mesh for the density of states, spin-polarised): 5.4 min on 16 vCPUs (AMD EPYC)."]}}